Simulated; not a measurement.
{"material": "P6₃/mmc Zr₂InN(0001) on Pnma NiSi(111)", "family": "joints between two conductors", "design": {"substrate": "NiSi", "film": "Zr2InN", "fit": 1}, "method": "One abrupt interface between two stoichiometric slabs in vacuum, at 0 K, with the film strained to the substrate. Each crystal was relaxed beforehand in r²SCAN+rVV10 in VASP. The learned potential PET-MAD ranked its faces and endings, and with D3 chose the arrangement, and but for a ferromagnet set the film's thinning and inner displacements and each slab's far face, which DFT holds as they are. r²SCAN+rVV10 in our DFT code (PAW, 480 eV, dipole correction) relaxed up to 6 Å on each side of the interface, and the same atoms of each slab alone, for up to three pairs of endings. The values are those of the pair with the highest work of separation less what its two cuts cost in the potential.", "check_against_measurements": {"summary": "The works were compared with published values for 30 pairs. The 6 pairs of solid elements, whose values rest on estimated surface energies, were 0.27 J/m² off (root mean square), but the 24 of a metal on a carbide, nitride or boride, mostly measured as liquid drops and then raised by 28% (the median by which the solid metals' calculated surface energies exceed their liquids' measured surface tensions), were 1.3 J/m² too high on average, and their differences hardly beat predicting none (1.15 against 1.26 J/m²). The work functions of 41 faces, nearly all of elements, were 0.31 eV off, and 0.11 eV too low on average. Works between other compounds, and the distance, are unchecked. About a fifth of the library was added after this comparison: most of its magnets, ordered alloys and semimetals, every crystal of over 24 atoms, and those with Pr, Nd or a noble gas.", "properties": {"work of separation": {"bar": "missed, with an error in a change of 1.18 J/m², against a bar of 0.45 and 1.44 for predicting no change", "least_change_taken_as_resolved": "1.45 J/m²"}, "contact potential": {"bar": "missed, with an error in a change of 0.41 eV, against a bar of 0.30 and 0.82 for predicting no change", "least_change_taken_as_resolved": "0.45 eV"}}}, "known_limit": "Where a line on other endings gives only their values, their warnings weren't printed. Such an ending may have a field, charge in its bands, next to no gap or rearranged atoms, as about half of those in a test of junctions did.", "warnings": ["Nothing tests whether the two crystals would react, or whether this interface could be grown. Other faces, endings or oxygen contents can give very different values."], "substrate": {"formula": "NiSi", "space_group": "Pnma", "lattice_lengths_A": [5.109, 3.329, 5.567], "face": "(111)", "cells_in_the_ending": 1, "outer_planes_before_relaxing": "Ni₂, NiSi at 1.1 Å, NiSi₂ at 1.4 Å, Si at 1.8 Å", "bare_work_function_eV": 4.52}, "film": {"formula": "Zr2InN", "space_group": "P6_3/mmc", "lattice_lengths_A": [3.285, 3.285, 14.876], "face": "(0001)", "cells_in_the_ending": 1, "outer_planes_before_relaxing": "Zr, N at 1.3 Å, Zr at 2.5 Å", "bare_work_function_eV": 4.6}, "fit": "8 cells of Zr₂InN(0001) on 2 of NiSi(111), with [11-20] along [01-1], in 75.9 Å² and 144 atoms; the film is strained by +3.0% and −1.4% in the plane and −0.6% along its normal", "values": {"work_of_separation_J_per_m2": 4.5, "shortest_distance_across_A": 2.46, "contact_potential_eV": 0.08}, "standard_errors": {"work_of_separation_J_per_m2": 0.13, "contact_potential_eV": 0.16, "shortest_distance_across_A": 0.07}, "definitions": {"work_of_separation_J_per_m2": "The energy to part the interface into two relaxed slabs, with the film still strained.", "shortest_distance_across_A": "The shortest distance between an atom of the substrate and one of the film.", "contact_potential_eV": "The film's work function less the substrate's, on the bare faces that join.", "standard_errors": "Rough allowances for tied endings, a field in a slab or charge in r²SCAN's bands. They aren't statistical, and leave out the method's own error."}, "search": ["the learned potential PET-MAD, with D3's dispersion, relaxed 96 placings of 6 pairs of endings, and has a work of separation of 4.55 J/m² for this one", "NiSi ends, before relaxing and in one cell of its face, in Ni₂, NiSi at 1.1 Å, NiSi₂ at 1.4 Å, Si at 1.8 Å", "Zr₂InN ends, before relaxing and in one cell of its face, in Zr, N at 1.3 Å, Zr at 2.5 Å"], "other_endings": ["in the same DFT with NiSi ending in Ni, NiSi at 0.8 Å, NiSi₂ at 1.2 Å, Si at 1.5 Å, which ranks 0.16 J/m² behind: contact potential −0.17 eV and work of separation 4.23 J/m²", "in the same DFT with NiSi ending in NiSi, NiSi₂ at 0.4 Å, Si at 0.8 Å, Ni₂ at 1.6 Å, which ranks 0.23 J/m² behind: contact potential −0.24 eV and work of separation 4.26 J/m²", "another pair of endings ties with the first, in this ranking or in the potential's alone, so its values could have come first"], "bonding": "shortest distance across 2.46 Å (Zr–Ni, the film's atom first); contacts within 1.17 times their covalent radii and 0.7 Å of both atoms' shortest: Zr–Ni 21.1 per nm² at 2.46–3.29 Å, Zr–Si 14.5 per nm² at 2.70–3.23 Å", "structure": {"cell_A": [[-1.817, 6.226, 0.0], [-10.378, -6.226, 0.0], [0.0, 0.0, 38.4]], "symbols": "Si Ni Si Si Ni Si Ni Ni Si Ni Si Si Ni Si Ni Ni Si Ni Si Si Ni Si Ni Ni Si Ni Si Si Ni Si Ni Ni Si Ni Si Si Ni Si Ni Ni Si Ni Si Si Ni Si Ni Ni Si Ni Si Si Ni Si Ni Ni Si Ni Si Si Ni Si Ni Ni Si Ni Si Si Ni Si Ni Ni Si Ni Si Si Ni Si Ni Ni In Zr N Zr In Zr N Zr In Zr N Zr In Zr N Zr In Zr N Zr In Zr N Zr In Zr N Zr In Zr N Zr In Zr N Zr In Zr N Zr In Zr N Zr In Zr N Zr In Zr N Zr In Zr N Zr In Zr N Zr In Zr N Zr", "substrate_atoms": 80, "positions_from_the_learned_potential_A": [[-3.02, 2.71, 6.6], [-1.38, 1.14, 6.79], [-2.98, -0.51, 6.77], [-5.32, 0.24, 6.78], [-2.57, 4.87, 7.04], [-5.01, -2.79, 7.17], [-4.67, 3.71, 7.91], [-3.71, 1.23, 8.23], [-1.45, 1.58, 8.97], [-5.86, 0.02, 9.14], [-2.97, 4.47, 9.28], [-3.6, -0.77, 9.32], [-5.0, -2.51, 9.54], [-5.11, 2.19, 9.68], [-2.88, 2.49, 10.46], [-1.91, 0.01, 10.69], [-5.76, 0.31, 11.42], [-4.05, -1.22, 11.63], [-1.18, 3.25, 11.77], [-3.62, 4.25, 11.83], [-5.03, 2.49, 11.97], [-3.32, 0.96, 12.19], [-1.09, 1.26, 12.89], [-1.91, 5.0, 13.16], [-3.98, -0.97, 13.95], [-4.07, 3.75, 14.09], [-5.48, 1.92, 14.29], [-1.84, 3.01, 14.3], [-3.24, 1.24, 14.46], [-1.52, -0.25, 14.6], [-5.32, -0.08, 15.53], [-4.37, -2.6, 15.7], [-3.9, 4.28, 16.28], [-2.28, 2.71, 16.6], [-3.7, 0.96, 16.84], [-6.21, 1.64, 16.91], [-1.54, 0.18, 16.92], [-1.6, 4.91, 17.26], [-3.69, -1.09, 17.56], [-4.53, 2.8, 17.73], [-7.3, -3.52, 6.6], [-7.48, 1.14, 6.79], [-9.07, -0.51, 6.77], [-11.41, 0.24, 6.78], [-6.85, -1.36, 7.04], [-11.11, -2.79, 7.17], [-8.95, -2.52, 7.91], [-9.81, 1.23, 8.23], [-7.55, 1.58, 8.97], [-11.95, 0.02, 9.14], [-7.25, -1.76, 9.28], [-9.7, -0.77, 9.32], [-11.1, -2.51, 9.54], [-9.39, -4.03, 9.68], [-7.16, -3.74, 10.46], [-8.01, 0.01, 10.69], [-10.04, -5.92, 11.42], [-10.15, -1.22, 11.63], [-5.46, -2.98, 11.77], [-7.9, -1.98, 11.83], [-9.31, -3.74, 11.97], [-9.42, 0.96, 12.19], [-7.18, 1.26, 12.91], [-6.19, -1.24, 13.18], [-10.04, -0.9, 13.9], [-8.34, -2.44, 14.05], [-9.76, -4.19, 14.23], [-6.1, -3.23, 14.38], [-9.33, 1.26, 14.48], [-7.57, -0.25, 14.69], [-11.49, 0.03, 15.37], [-10.54, -2.42, 15.61], [-8.15, -2.15, 16.26], [-6.51, -3.76, 16.74], [-9.87, 0.87, 16.8], [-10.55, -4.4, 16.67], [-7.49, -0.11, 17.01], [-5.82, -1.7, 17.31], [-9.69, -1.14, 17.58], [-8.92, -3.54, 17.76], [-6.66, 1.06, 31.8], [-5.24, -0.22, 29.32], [-4.76, 1.6, 28.11], [-6.64, 1.08, 26.85], [-5.22, -0.2, 24.39], [-6.66, 1.13, 21.93], [-4.75, 1.65, 20.74], [-5.3, -0.04, 19.42], [-8.12, -4.39, 31.8], [-8.52, 0.56, 29.32], [-8.03, 2.38, 28.11], [-8.1, -4.37, 26.85], [-8.49, 0.58, 24.39], [-8.1, -4.38, 21.95], [-8.1, 2.42, 20.7], [-8.56, 0.62, 19.4], [-5.75, -2.05, 31.8], [-6.15, 2.9, 29.32], [-3.85, -1.52, 28.11], [-5.73, -2.04, 26.85], [-6.12, 2.91, 24.39], [-5.77, -1.98, 21.95], [-3.87, -1.47, 20.74], [-6.26, 3.07, 19.48], [-9.02, -1.27, 31.8], [-7.61, -2.55, 29.32], [-7.12, -0.74, 28.11], [-9.01, -1.26, 26.85], [-7.58, -2.53, 24.39], [-9.0, -1.26, 21.97], [-7.16, -0.64, 20.7], [-7.56, -2.43, 19.45], [-1.92, 5.73, 31.8], [-10.89, -1.77, 29.32], [-10.4, 0.04, 28.11], [-1.9, 5.75, 26.85], [-10.86, -1.76, 24.39], [-1.92, 5.67, 21.96], [-10.38, -0.02, 20.74], [-10.83, -1.94, 19.62], [-1.01, 2.62, 31.8], [-9.98, -4.89, 29.32], [-9.49, -3.07, 28.11], [-1.0, 2.63, 26.85], [-9.95, -4.87, 24.39], [-1.0, 2.54, 21.97], [-9.46, -3.16, 20.81], [-9.96, -5.09, 19.45], [-4.29, 3.39, 31.8], [-2.88, 2.12, 29.32], [-2.39, 3.93, 28.11], [-4.27, 3.41, 26.85], [-2.85, 2.13, 24.39], [-4.28, 3.39, 21.96], [-2.41, 3.83, 20.74], [-2.82, 2.05, 19.44], [-3.38, 0.28, 31.8], [-1.97, -1.0, 29.32], [-1.48, 0.82, 28.11], [-3.36, 0.3, 26.85], [-1.94, -0.98, 24.39], [-3.37, 0.27, 21.94], [-1.49, 0.73, 20.71], [-1.91, -1.09, 19.42]], "relaxed_positions_A": [[-3.02, 2.71, 6.6], [-1.38, 1.14, 6.79], [-2.98, -0.51, 6.77], [-5.32, 0.24, 6.78], [-2.57, 4.87, 7.04], [-5.01, -2.79, 7.17], [-4.67, 3.71, 7.91], [-3.71, 1.23, 8.23], [-1.45, 1.58, 8.97], [-5.86, 0.02, 9.14], [-2.97, 4.47, 9.28], [-3.6, -0.77, 9.32], [-5.0, -2.51, 9.54], [-5.11, 2.19, 9.68], [-2.88, 2.49, 10.46], [-1.91, 0.01, 10.69], [-5.76, 0.31, 11.42], [-4.05, -1.22, 11.63], [-1.18, 3.25, 11.77], [-3.62, 4.25, 11.83], [-5.03, 2.49, 11.97], [-3.32, 0.96, 12.19], [-1.08, 1.27, 12.89], [-1.91, 5.0, 13.15], [-3.97, -0.96, 13.95], [-4.07, 3.76, 14.08], [-5.47, 1.94, 14.3], [-1.82, 3.01, 14.3], [-3.24, 1.24, 14.45], [-1.48, -0.22, 14.62], [-5.31, -0.06, 15.54], [-4.37, -2.57, 15.7], [-3.88, 4.25, 16.28], [-2.28, 2.66, 16.56], [-3.68, 0.93, 16.87], [-6.19, 1.67, 16.9], [-1.5, 0.12, 16.95], [-1.59, 4.8, 17.31], [-3.67, -1.11, 17.6], [-4.52, 2.78, 17.75], [-7.3, -3.52, 6.6], [-7.48, 1.14, 6.79], [-9.07, -0.51, 6.77], [-11.41, 0.24, 6.78], [-6.85, -1.36, 7.04], [-11.11, -2.79, 7.17], [-8.95, -2.52, 7.91], [-9.81, 1.23, 8.23], [-7.55, 1.58, 8.97], [-11.95, 0.02, 9.14], [-7.25, -1.76, 9.28], [-9.7, -0.77, 9.32], [-11.1, -2.51, 9.54], [-9.39, -4.03, 9.68], [-7.16, -3.74, 10.46], [-8.01, 0.01, 10.69], [-10.04, -5.92, 11.42], [-10.15, -1.22, 11.63], [-5.46, -2.98, 11.77], [-7.9, -1.98, 11.83], [-9.31, -3.74, 11.97], [-9.42, 0.96, 12.19], [-7.18, 1.25, 12.9], [-6.19, -1.24, 13.18], [-10.04, -0.91, 13.92], [-8.34, -2.45, 14.06], [-9.75, -4.22, 14.26], [-6.09, -3.23, 14.38], [-9.32, 1.25, 14.49], [-7.56, -0.25, 14.7], [-11.46, 0.01, 15.43], [-10.5, -2.45, 15.63], [-8.15, -2.13, 16.28], [-6.51, -3.74, 16.75], [-9.83, 0.84, 16.84], [-10.55, -4.43, 16.71], [-7.48, -0.09, 17.03], [-5.81, -1.67, 17.33], [-9.67, -1.17, 17.63], [-8.9, -3.56, 17.77], [-6.66, 1.08, 31.88], [-5.25, -0.2, 29.4], [-4.76, 1.62, 28.18], [-6.64, 1.1, 26.93], [-5.22, -0.18, 24.47], [-6.66, 1.15, 21.98], [-4.74, 1.67, 20.81], [-5.27, -0.05, 19.48], [-8.12, -4.37, 31.88], [-8.52, 0.58, 29.4], [-8.03, 2.4, 28.18], [-8.1, -4.35, 26.93], [-8.49, 0.6, 24.47], [-8.08, -4.36, 22.02], [-8.09, 2.44, 20.75], [-8.55, 0.63, 19.46], [-5.75, -2.03, 31.88], [-6.15, 2.91, 29.4], [-3.85, -1.5, 28.18], [-5.73, -2.02, 26.93], [-6.13, 2.93, 24.47], [-5.77, -1.96, 22.01], [-3.87, -1.46, 20.81], [-6.25, 3.06, 19.51], [-9.03, -1.26, 31.88], [-7.61, -2.53, 29.4], [-7.12, -0.72, 28.18], [-9.01, -1.24, 26.93], [-7.58, -2.52, 24.47], [-8.98, -1.23, 22.04], [-7.16, -0.65, 20.76], [-7.56, -2.41, 19.48], [-1.92, 5.75, 31.88], [-10.89, -1.76, 29.4], [-10.4, 0.06, 28.18], [-1.9, 5.77, 26.93], [-10.86, -1.74, 24.47], [-1.92, 5.72, 22.02], [-10.38, 0.02, 20.83], [-10.82, -1.9, 19.71], [-1.01, 2.64, 31.88], [-9.98, -4.87, 29.4], [-9.49, -3.05, 28.18], [-1.0, 2.65, 26.93], [-9.95, -4.85, 24.47], [-1.0, 2.58, 22.04], [-9.44, -3.14, 20.88], [-9.97, -5.03, 19.51], [-4.29, 3.41, 31.88], [-2.88, 2.14, 29.4], [-2.39, 3.95, 28.18], [-4.27, 3.43, 26.93], [-2.85, 2.15, 24.47], [-4.28, 3.43, 22.01], [-2.43, 3.87, 20.82], [-2.8, 2.09, 19.48], [-3.38, 0.3, 31.88], [-1.97, -0.98, 29.4], [-1.48, 0.84, 28.18], [-3.36, 0.32, 26.93], [-1.94, -0.96, 24.47], [-3.37, 0.31, 22.0], [-1.49, 0.77, 20.78], [-1.91, -1.06, 19.49]], "largest_force_eV_per_A": 0.022}, "run_times": ["structure search with the learned potential PET-MAD and D3 (144 atoms): 283 s on 16 vCPUs (AMD EPYC).", "r²SCAN+rVV10 relaxation of a slab in our DFT code, 7 runs (64 to 144 atoms): 85 to 801 s each on 16 vCPUs (AMD EPYC, Intel Xeon).", "r²SCAN+rVV10 single point of a slab in our DFT code, 6 runs (64 to 144 atoms): 90 to 449 s each on 16 vCPUs (AMD EPYC, Intel Xeon).", "r²SCAN+rVV10 single point of a slab in our DFT code (144 atoms): 178 s on 60 vCPUs (AMD EPYC)."]}